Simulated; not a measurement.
{"formula": "CsCd2MnI8", "space_group": "P-1", "property": "electric field gradients and quadrupole couplings", "method": {"name": "r²SCAN+U+rVV10 (U = 1.7 eV on Mn)", "program": "dft", "known_error": "In our tests on 74 crystals, none a known magnet or with a U, 83 quadrupole couplings lay typically 10% from the measured ones, but small ones can be far off, and in four salts with nearly degenerate d orbitals Fe's Mössbauer splittings were mostly 1.6 to 3 times too large."}, "notes": ["The gradients are for atoms at rest. Vzz is the tensor's principal value of largest size. A coupling is the size of eQVzz/h, for the isotope's tabulated quadrupole moment Q (Stone, IAEA, INDC(NDS)-0833, 2021). A site's number counts its element's sites in the structure's order.", "Spin–orbit coupling is left out, which can move the gradients at and beside I. In our tests it moved some heavy elements' by next to nothing, and Bi's in Bi₂Se₃ by over half.", "The gradients are those of the magnetic state, whose order, uneven filling of the orbitals or slight distortion can give a site a gradient or an asymmetry that the structure's symmetry forbids. Where it makes a site's atoms differ, the largest is given. An NQR line leaves out the hyperfine field of that order, which would split it.", "The remaining notes are on the crystal's structure and ground state.", "In our tests on five chlorides and bromides, the gap in r²SCAN with a U was up to 1.5 eV too narrow.", "With spin–orbit coupling a gap in r²SCAN+U+rVV10 is usually too narrow, so it needn't be nearer the real one than the gap without.", "r²SCAN+U+rVV10 can choose the wrong magnetic order, or give one to a crystal that really has none."], "caution": "Some of these results are doubtful; see the notes after them.", "structure": {"cell": {"a": 7.029, "b": 7.589, "c": 10.109, "alpha": 93.21, "beta": 100.22, "gamma": 111.57}, "sites": [["Cs", "1a", 0, 0, 0], ["Cd", "2i", 0.3702, 0.7753, 0.6928], ["Mn", "1b", 0, 0, 0.5], ["I", "2i", 0.1436, 0.732, 0.419], ["I", "2i", 0.2715, 0.2862, 0.3418], ["I", "2i", 0.3275, 0.1424, 0.726], ["I", "2i", 0.2729, 0.6397, 0.9287]], "relaxed_in": "r²SCAN+U+rVV10 (U = 1.7 eV on Mn)", "starting_structure": "a calculated one from the Alexandria database"}, "values": {"sites": {"Cs": {"Vzz_1e21_V_per_m2": -6.58, "asymmetry": 0.28, "isotope": "133Cs", "quadrupole_coupling_size_MHz": 0.546, "highest_NQR_line_MHz": 0.116}, "Cd": {"Vzz_1e21_V_per_m2": 11.0, "asymmetry": 0.51}, "Mn": {"Vzz_1e21_V_per_m2": 1.52, "asymmetry": 0.92, "isotope": "55Mn", "quadrupole_coupling_size_MHz": 12.1, "highest_NQR_line_MHz": 3.25}, "I1": {"Vzz_1e21_V_per_m2": -40.1, "asymmetry": 0.58, "Vzz_axis": "at 90° to its shortest bond (to Mn)", "isotope": "127I", "quadrupole_coupling_size_MHz": 666, "highest_NQR_line_MHz": 189}, "I2": {"Vzz_1e21_V_per_m2": 34.0, "asymmetry": 0.64, "Vzz_axis": "towards a neighbouring Cd", "isotope": "127I", "quadrupole_coupling_size_MHz": 566, "highest_NQR_line_MHz": 159}, "I3": {"Vzz_1e21_V_per_m2": -39.1, "asymmetry": 0.87, "Vzz_axis": "at 90° to its shortest bond (to Mn)", "isotope": "127I", "quadrupole_coupling_size_MHz": 650, "highest_NQR_line_MHz": 176}, "I4": {"Vzz_1e21_V_per_m2": 40.5, "asymmetry": 0.36, "Vzz_axis": "towards a neighbouring Cd", "isotope": "127I", "quadrupole_coupling_size_MHz": 673, "highest_NQR_line_MHz": 197}}}, "ground_state": {"method": "r²SCAN+U+rVV10", "program": "dft", "energy_above_hull_meV_per_atom": 105, "magnetic_order": "ferromagnetic", "kind_of_order_is_decided_in_this_method": false}, "notes_on_the_results": {"notes": ["By Löwdin's projections, I1's p orbital along the axis of Vzz holds 1.96 electrons, and the two across it 1.72 each on average; I3's p orbital along the axis of Vzz holds 1.91 electrons, and the two across it 1.73 each on average; I4's p orbital along the axis of Vzz holds 1.69 electrons, and the two across it 1.89 each on average. These counts move charge from anions to cations, so they compare only between sites with like neighbours, and to about 0.03 electron. In our tests such counts followed large changes of a gradient, but not always those of about 10%.", "Where the asymmetry is near 1, Vzz's sign and axis say little.", "The remaining notes are on the crystal's structure and ground state.", "The crystal's relaxation moved far from the starting structure.", "The crystal's strongest bonds, judged by their lengths, formed layers before its relaxation, and now form a three-dimensional network.", "The magnetic order is undecided, since the lowest states are too close to rank with confidence.", "The gap depends on the order: in r²SCAN+U+rVV10 and on the same k-points, another state, with opposed spins and no net moment, has a gap that is 0.10 eV wider.", "The electrons with a U may settle in several states, and this is the lowest that a search found in this cell."]}, "run_times": {"this_property": ["r²SCAN+U+rVV10 single point with electric field gradients (12 atoms, 96 k-points, spin-polarised): 2.4 min on 16 vCPUs (Intel Xeon).", "r²SCAN+U+rVV10 single point (12 atoms, 96 k-points, spin-polarised): 1.9 min on 16 vCPUs (Intel Xeon).", "Together these used 69 vCPU-minutes."]}}